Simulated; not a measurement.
{"formula": "Ca2NiRhGa", "space_group": "Imm2", "property": "Bader charges", "method": {"name": "r²SCAN, with Bader's analysis of the density", "program": "our DFT code", "known_error": "In our tests on over 100 crystals, our DFT code's and VASP's mean charges of an element differed by 0.01 e in the median, and by about 0.3 e at most, in perchlorates, where our DFT code's match a calculation with all the electrons."}, "notes": ["A Bader charge is not an oxidation state: in a salt it's usually smaller, and in an alloy it also counts how the atoms share the space.", "Our own script averages the atoms' charges, and gives any maximum of the density on a bond between two like atoms of a non-metal or metalloid to those atoms.", "Electrons between the atoms, as in an electride, count as an atom's unless the density has a maximum there."], "values": {"mean_charges_e": {"Ca": 1.3, "Ni": -0.89, "Rh": -1.44, "Ga": -0.28}, "mean_basin_volumes_Å3": {"Ca": 14.2, "Ni": 21.4, "Rh": 27.5, "Ga": 21.4}}, "structure": {"cell": {"a": 4.039, "b": 8.84, "c": 5.524}, "sites": [["Ca", "4d", 0, 0.3021, 0], ["Ni", "2a", 0, 0, 0.2524], ["Rh", "2a", 0, 0, 0.7404], ["Ga", "2b", 0, 0.5, 0.5045]], "relaxed_in": "r²SCAN", "starting_structure": "a calculated one from the Open Quantum Materials Database"}, "ground_state": {"method": "r²SCAN", "program": "our DFT code", "energy_above_hull_meV_per_atom": 3, "magnetic_order": "none"}, "run_times": {"this_property": ["Our DFT code, r²SCAN single point with Bader charges (5 atoms, 864 k-points): 37 s on 4 vCPUs (AMD EPYC)."]}}